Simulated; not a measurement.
{"formula": "BiGaO3", "space_group": "R-3", "property": "relaxed structure and formation energy", "method": {"name": "r²SCAN+rVV10", "program": "dft", "known_error": "On layered crystals in our tests, it missed measured formation enthalpies by 0.08 eV per atom and volumes by 1.9% on average. Its competing phases and elements may have used any of our builds. Put on one zero, their energies agreed within 0.13 meV per atom in nine of ten, but about one magnetic run in fifty ended in another state."}, "notes": ["The values with spin–orbit coupling rest on a further run, with no atom moved. All the others leave it out. In our tests on four compounds of Pb, formation energies lay 0.12 eV per atom below measured enthalpies on average without the coupling, and 0.03 below with it.", "The hull is built from a list of measured and predicted phases of these elements, in the same method. Most of those were relaxed by a learned potential and then loosely by DFT, which in a few left the potential's cell as it was.", "Without spin–orbit coupling, which lowers free atoms of Tl, Pb, Bi and Po, the cohesive energy is too high.", "The formation energy is relative to rhombohedral Bi, α-Ga and O₂ molecules.", "Without spin–orbit coupling, a wide gap in r²SCAN+rVV10 of an oxide of Bi is typically within about 10% of the measured edge of absorption.", "With spin–orbit coupling a gap in r²SCAN+rVV10 is usually too narrow, so it needn't be nearer the real one than the gap without."], "structure": {"cell": {"a": 5.131, "c": 19.093}, "sites": [["Bi", "6c", 0, 0, 0.108], ["Ga", "6c", 0, 0, 0.3339], ["O", "18f", 0.0008, 0.3606, 0.943]], "relaxed_in": "r²SCAN+rVV10", "before_relaxation": {"source": "a calculated one from the Open Quantum Materials Database", "space_group": "R-3", "cell": {"a": 5.286, "c": 16.805}, "sites": [["Bi", "6c", 0, 0, 0.1212], ["Ga", "6c", 0, 0, 0.3374], ["O", "18f", 0.0056, 0.37, 0.9347]]}}, "values": {"formation_energy_eV_per_atom": -1.684, "energy_above_hull_meV_per_atom": 75, "cohesive_energy_eV_per_atom": 4.51, "band_gap_eV": 3.37, "gap_is_direct": false, "least_direct_gap_eV": 3.44, "density_g_per_cm3": 7.48, "volume_Å3_per_atom": 14.51, "magnetic_order": "none", "formation_energy_with_spin_orbit_eV_per_atom": -1.611, "band_gap_with_spin_orbit_eV": 3.25, "least_direct_gap_with_spin_orbit_eV": 3.31, "dimensions_of_bonding": 2, "is_polar": false, "nearest_neighbours_Å": {"Ga–O": 1.97, "Bi–O": 2.09}, "neighbours": {"Bi": "3 O at 2.09 Å [BiO₃ trigonal pyramid]", "Ga": "6 O (3 at 1.97 and 3 at 1.98 Å) [GaO₆ octahedron, angles 83 to 93°]", "O": "2 Ga at 1.97 and 1.98 Å and 1 Bi at 2.09 Å"}, "shortest_distances_of_other_pairs_Å": {"Ga–Ga": 2.96, "Bi–Ga": 3.6, "Bi–Bi": 3.71}, "lowest_mixture_of_other_formulas": [{"formula": "Bi2Ga4O9", "space_group": "Pbam", "share_of_atoms": 0.75, "formation_energy_eV_per_atom": -1.896, "structure_is_from": "the Materials Project"}, {"formula": "Bi2O3", "space_group": "P2_1/c", "share_of_atoms": 0.25, "formation_energy_eV_per_atom": -1.346, "structure_is_from": "the Materials Project"}], "energy_above_that_mixture_meV_per_atom": 75}, "notes_on_the_results": {"notes": ["DFT reaches this structure both by itself and after a learned potential has taken the relaxation's first steps. No distortion of lower symmetry was looked for, except any that an order of spins or orbitals brings, so the crystal may be unstable against one.", "Through its 3 O, Bi shares corners with 6 Ga. Through its 6 O, Ga shares edges with 3 Ga, and corners with 6 Bi.", "The strongest bonds, judged by their lengths, form layers, and the shortest contact between those is Bi–O at 3.61 Å.", "Another structure of this formula, a measured one (COD 4002370) in space group Pcca, lies 59 meV per atom below the crystal. That structure has a formation energy of −1.743 eV per atom and 13.7 Å³ per atom, and is listed with 20 atoms in its primitive cell. On its own mesh of k-points, that structure's gap is 2.4 eV in r²SCAN+rVV10.", "No moments survive from a start with parallel spins.", "The band gap is indirect, from a point near k = (0.64, −0.39, 0.74) to a point near k = (0.58, −0.28, 0.44). At their nearest, the two edges' k-points lie 0.17 Å⁻¹ apart. The least direct gap lies at a point near k = (0.62, −0.32, 0.59). Here k is in the reciprocal axes of the conventional cell."]}, "run_times": {"relaxation_and_ground_state": ["The learned potential PET-MAD, first guess at the structure, which DFT may not use (10 atoms): 13 s on 4 vCPUs (AMD EPYC).", "r²SCAN+rVV10 single point, 3 runs (10 atoms): from 6 s (49 k-points) to 14 s (81 k-points, spin-polarised) on 4 vCPUs (AMD EPYC), summing to 33 s.", "r²SCAN+rVV10 relaxation, 3 runs (10 atoms): from 7 s (49 k-points, 2 steps) to 15 s (81 k-points, 8 steps) on 4 vCPUs (AMD EPYC), summing to 36 s.", "r²SCAN+rVV10 relaxation (10 atoms, 320 k-points, 2 steps): 7 s on 16 vCPUs (AMD EPYC).", "r²SCAN+rVV10 single point with band energies (10 atoms, 81 k-points, bands at 90 k-points): 7 s on 16 vCPUs (AMD EPYC).", "r²SCAN+rVV10 single point with band energies, 2 runs (10 atoms, 81 k-points): 10 s (bands at 38 k-points) and 16 s (bands at 61 k-points) on 4 vCPUs (AMD EPYC).", "r²SCAN+rVV10+SOC single point with band energies, 2 runs (10 atoms, 49 k-points): 6 s (bands at 12 k-points) and 11 s (with a search for the band edges over many further k-points) on 16 vCPUs (AMD EPYC).", "Together these used 15 vCPU-minutes."]}}